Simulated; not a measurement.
{"formula": "GaRhO3", "space_group": "Cmc2_1", "property": "electric field gradients and quadrupole couplings", "method": {"name": "r²SCAN+rVV10", "program": "dft", "known_error": "In our tests on 74 crystals, 83 quadrupole couplings of various elements lay typically 10% from the measured ones, and within 25% four times in five, though small ones can be far off."}, "notes": ["The gradients are for atoms at rest. Vzz is the tensor's principal value of largest size. A coupling is the size of eQVzz/h, for the isotope's tabulated quadrupole moment Q (Stone, IAEA, INDC(NDS)-0833, 2021). A site's number counts its element's sites in the structure's order.", "The remaining notes are on the crystal's structure and ground state.", "In our tests on compounds of Rh, Ir, Pd, Pt or Au with oxygen or a halogen, the gap in r²SCAN+rVV10 was typically 30 to 50% narrower than HSE06's, which may itself be too wide."], "values": {"sites": {"Ga": {"Vzz_1e21_V_per_m2": 12.5, "asymmetry": 0.12, "Vzz_axis": "at 89° to its shortest bond (to O)", "isotope": "69Ga", "quadrupole_coupling_size_MHz": 51.6, "highest_NQR_line_MHz": 25.9}, "Rh": {"Vzz_1e21_V_per_m2": -5.47, "asymmetry": 0.2}, "O1": {"Vzz_1e21_V_per_m2": -8.97, "asymmetry": 0.18, "isotope": "17O", "quadrupole_coupling_size_MHz": 5.56, "highest_NQR_line_MHz": 1.66}, "O2": {"Vzz_1e21_V_per_m2": -4.85, "asymmetry": 0.51, "isotope": "17O", "quadrupole_coupling_size_MHz": 3.0, "highest_NQR_line_MHz": 0.861}, "O3": {"Vzz_1e21_V_per_m2": -6.66, "asymmetry": 0.26, "isotope": "17O", "quadrupole_coupling_size_MHz": 4.12, "highest_NQR_line_MHz": 1.22}}}, "structure": {"cell": {"a": 3.181, "b": 13.672, "c": 4.912}, "sites": [["Ga", "4a", 0, 0.0873, 0], ["Rh", "4a", 0, 0.329, 0.0544], ["O", "4a", 0, 0.1065, 0.3645], ["O", "4a", 0, 0.2139, 0.7937], ["O", "4a", 0, 0.4407, 0.3268]], "relaxed_in": "r²SCAN+rVV10", "starting_structure": "a calculated one from the Alexandria database"}, "ground_state": {"method": "r²SCAN+rVV10", "program": "dft", "energy_above_hull_meV_per_atom": 97, "magnetic_order": "none"}, "notes_on_the_results": {"notes": ["Among the atoms of Ga, Vzz lies along 2 different directions.", "By Löwdin's projections, Ga's p orbital along the axis of Vzz holds 0.39 electrons, and the two across it 0.43 each on average. These counts move charge from anions to cations, so they compare only between sites with like neighbours, and to about 0.03 electron. In our tests an imbalance of under 0.2 electron followed the gradient poorly.", "The remaining notes are on the crystal's structure and ground state.", "The crystal lies 97 meV per atom above another structure of this formula, one from our own calculations in space group P6_3/mmc."]}, "run_times": {"this_property": ["r²SCAN+rVV10 single point with electric field gradients (10 atoms, 360 k-points): 23 s on 4 vCPUs (AMD EPYC).", "r²SCAN+rVV10 single point (10 atoms, 360 k-points): 34 s on 4 vCPUs (AMD EPYC).", "Together these used 3.8 vCPU-minutes."]}}